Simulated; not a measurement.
{"formula": "C16H13ClO2S", "space_group": "P-1", "property": "point defect", "of": {"defect": "Cl vacancy"}, "method": {"name": "DD-RSH-CAM supercell at one k-point, with the atoms held where r²SCAN+rVV10 left them after a search in PBEsol, and corrected for its size", "program": "VASP 6.6.1, with our DFT code for the band gap and the permittivities, and pydefect 0.10.1 for the correction", "known_error": "Seven anion vacancies' levels were 0.2 eV from measured ones on average."}, "notes": ["Charges from +3 to −1 were calculated, in a supercell of 132 atoms whose images lie 9.2 Å apart. There, at one mean-value k-point, away from Γ, VASP relaxed nine defect structures with PBEsol, and then, with r²SCAN+rVV10, the best at each charge that the defect held. A relaxation stops, often at its first step in the second functional, once it is predicted to gain under 4 meV more in the first or 8 meV in the second, and that gain is counted. One that runs out of steps may have up to 50 meV left. The size correction (after Kumagai and Oba) uses a static permittivity of 2.6 to 4.7 by axis.", "In our tests on nine oxides of Zn, Cd or main-group metals, DD-RSH-CAM's gap was always wider than the measured one, by 0.7 eV on average. So this gap may be too wide, and levels may lie nearer one edge or both than is given.", "The remaining notes are on the crystal's structure and ground state.", "In a crystal of molecules, the gap in r²SCAN+rVV10 was typically 35 to 45% narrower than by G₀W₀ in our tests."], "caution": "Some of these results are doubtful; see the notes after them.", "structure": {"cell": {"a": 8.394, "b": 7.443, "c": 10.994, "alpha": 90, "beta": 96.54, "gamma": 109.34}, "sites": [["C", "2i", -0.0142, 0.245, 0.4682], ["C", "2i", 0.0031, 0.2308, 0.2455], ["C", "2i", 0.0694, 0.8421, 0.8712], ["C", "2i", 0.0867, 0.8325, 0.6537], ["C", "2i", 0.0817, 0.7493, 0.4241], ["C", "2i", 0.0581, 0.3408, 0.6684], ["C", "2i", 0.0757, 0.3859, 0.7936], ["C", "2i", 0.2325, 0.9773, 0.8923], ["C", "2i", 0.248, 0.9718, 0.6743], ["C", "2i", 0.2031, 0.3881, 0.6072], ["C", "2i", 0.2395, 0.4768, 0.8498], ["C", "2i", 0.3101, 0.0487, 1.0197], ["C", "2i", 0.3203, 0.0416, 0.7919], ["C", "2i", 0.3195, 0.0395, 0.3364], ["C", "2i", 0.3662, 0.4789, 0.663], ["C", "2i", 0.3831, 0.5239, 0.7875], ["H", "2i", 0.0332, 0.644, 0.1562], ["H", "2i", -0.0005, 0.2113, 0.0514], ["H", "2i", 0.1266, 0.3418, 0.2593], ["H", "2i", 0.2388, 0.128, 0.0599], ["H", "2i", 0.2201, 1.0181, 0.2597], ["H", "2i", 0.3171, 0.0296, 0.5978], ["H", "2i", 0.3056, 0.1362, 0.4057], ["H", "2i", 0.4415, 0.1421, 1.0218], ["H", "2i", 0.3077, 0.9294, 0.0784], ["H", "2i", 0.4453, 0.1497, 0.8048], ["H", "2i", 0.4457, 0.0936, 0.3066], ["H", "2i", 0.4922, 0.4082, 0.1628], ["H", "2i", 0.5232, 0.4914, 0.3855], ["O", "2i", 0.1598, 0.3288, 0.4867], ["O", "2i", 0.3088, 0.6839, 0.301], ["S", "2i", 0.2987, 0.8122, 0.4026], ["Cl", "2i", 0.268, 0.5378, 1.006]], "relaxed_in": "r²SCAN+rVV10", "starting_structure": "a measured one from the Crystallography Open Database"}, "values": {"host_band_gap_eV": 4.71, "stable_charges": [0, -1], "transition_levels": [{"charges": "0/-1", "above_valence_band_eV": 4.09, "below_conduction_band_eV": 0.62}]}, "ground_state": {"method": "r²SCAN+rVV10", "program": "our DFT code", "energy_above_hull_meV_per_atom": 219, "magnetic_order": "none"}, "notes_on_the_results": {"notes": ["VASP then ran DD-RSH-CAM on three of the defect's structures and on the perfect cell, with the atoms held. Those are the states that were stable in r²SCAN or might become so, and the hybrid hasn't tested any other charge. The valence-band top is the perfect cell's highest level, moved by r²SCAN's step from its k-point to the true top, and the gap of 4.7 eV is DD-RSH-CAM's by our DFT code. DD-RSH-CAM's share of exact exchange falls from 100% at short range to 31% at long range, which is the inverse of the crystal's electronic permittivity, and is half way between at 0.4 Å.", "As the Fermi level rises through the gap, the defect's charge goes from 0 to −1. (0/−1) lies 4.09 eV above the valence-band top and 0.62 eV below the conduction-band bottom. No positive state was found to be stable in the gap (though the crossing (+1/0) lies only 0.50 eV inside the valence band).", "Counting from the valence-band top, the study from r²SCAN+rVV10's energies, in HSE06's gap of 3.5 eV, has (0/−1) at 3.17 eV. That puts (0/−1) 0.31 eV below HSE06's conduction-band bottom.", "At a charge of 0, with one unpaired electron and 68% of the atoms' spin on one C, its nearest C (at first 1.74 Å away) moves about 0.05 Å outwards. At a charge of −1, its nearest C (at first 1.74 Å away) moves about 0.35 Å inwards.", "At a charge of +1, DD-RSH-CAM leaves a force of 1.5 eV/Å, net of any in the perfect cell, on an atom of a localised state that misses being stable by 0.50 eV, so that state might gain up to some tenths of an eV by relaxing.", "The remaining notes are on the crystal's structure and ground state.", "The crystal's relaxation moved far from the starting structure.", "Its volume ends 6% smaller and its cell's b ends 8% shorter than in the measured structure from which it began. The calculation leaves out thermal and zero-point expansion."]}, "run_times": {"this_property": ["Our DFT code, r²SCAN DFPT permittivity and Born charges with their ground state (66 atoms, 24 k-points, further k-points of its own for the field's response): 64 s on 16 vCPUs (Intel Xeon).", "Our DFT code, RPA@r²SCAN dielectric matrix at one q-point with its ground state (66 atoms, 2 k-points, 2,684 empty bands, 100 eV screening cutoff): 6.2 min on 16 vCPUs (Intel Xeon).", "Our DFT code, DD-RSH-CAM single point (66 atoms, 18 k-points): 3.3 min on 32 vCPUs (Intel Xeon).", "Our DFT code, DD-RSH-CAM's screened stand-in single point with band energies (66 atoms, 18 k-points, bands at 2 k-points): 5.2 min on 32 vCPUs (Intel Xeon).", "Our DFT code, r²SCAN single point, 2 runs (66 atoms): 13 s (18 k-points) and 26 s (60 k-points) on 16 vCPUs (Intel Xeon).", "Our DFT code, r²SCAN single point with band energies, 4 runs (66 atoms): from 11 s (40 k-points, bands at 4 k-points) to 43 s (18 k-points, bands at 96 k-points) on 16 vCPUs, summing to 91 s.", "Our DFT code, HSE06 single point with band energies (66 atoms, 18 k-points, bands at 2 k-points): 4.5 min on 32 vCPUs (Intel Xeon).", "Our DFT code, r²SCAN DFPT Γ-point phonons, permittivity and Born charges with their ground state (66 atoms, 24 k-points, further k-points of its own for the field's response): 3.0 min on 16 vCPUs (AMD EPYC).", "pydefect, finite-size charge corrections, 10 runs: 2 to 4 s each on 4 vCPUs (AMD EPYC), summing to 32 s.", "Its runs, timed or not, include those on the perfect crystal, and the semilocal search for the defect's structures."]}}